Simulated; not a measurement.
{"formula": "CuMnInSe3", "space_group": "Cm", "property": "Bader charges", "method": {"name": "r²SCAN+rVV10, with Bader's analysis of the density", "program": "our DFT code", "known_error": "In our tests on over 100 crystals, our DFT code's and VASP's mean charges of an element differed by 0.01 e in the median, and by about 0.3 e at most, in perchlorates, where our DFT code's match a calculation with all the electrons."}, "notes": ["Sites are numbered by element in the order of the structure's list, and are given only where an element's atoms differ by 0.05 e or more.", "A Bader charge is not an oxidation state: in a salt it's usually smaller, and in an alloy it also counts how the atoms share the space.", "Our own script averages the atoms' charges, and gives any maximum of the density on a bond between two like atoms of a non-metal or metalloid to those atoms.", "The remaining notes are on the crystal's structure and ground state.", "Without a U, the gap in r²SCAN+rVV10 of a compound with moments on an open d shell can be several times too narrow.", "r²SCAN+rVV10 can choose the wrong magnetic order, or give one to a crystal that really has none."], "values": {"mean_charges_e": {"Cu": 0.42, "Mn": 1.1, "In": 1.11, "Se": -0.88}, "charges_of_unlike_sites_e": {"Se1": -0.86, "Se2": -0.84, "Se3": -0.94}, "mean_basin_volumes_Å3": {"Cu": 15.4, "Mn": 15.3, "In": 20.9, "Se": 31.5}}, "structure": {"cell": {"a": 13.602, "b": 4.104, "c": 5.775, "beta": 115.13}, "sites": [["Cu", "2a", 0, 0, 0], ["Mn", "2a", 0.3407, 0, 0.3521], ["In", "2a", 0.6657, 0, 0.6893], ["Se", "2a", 0.1631, 0, 0.402], ["Se", "2a", 0.4975, 0, 0.7837], ["Se", "2a", 0.8455, 0, 0.1049]], "relaxed_in": "r²SCAN+rVV10", "starting_structure": "a calculated one, made by putting other elements into a structure from the Materials Project or the Crystallography Open Database and relaxing it with the learned potential PET-OMat"}, "ground_state": {"method": "r²SCAN+rVV10", "program": "our DFT code", "energy_above_hull_meV_per_atom": 24, "magnetic_order": "antiferromagnetic"}, "run_times": {"this_property": ["Our DFT code, r²SCAN+rVV10 single point with Bader charges (12 atoms, 144 k-points, spin-polarised): 57 s on 16 vCPUs (AMD EPYC)."]}}